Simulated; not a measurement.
{"formula": "LiNbO3", "space_group": "P2_1/c", "property": "effective masses", "method": {"name": "r²SCAN without spin–orbit coupling or phonons, as the bare bands' conductivity masses, averaged over each edge's carriers at 300 K", "program": "The DFT code and BoltzTraP2 26.3.1"}, "notes": ["A carrier's mass is the harmonic mean over directions.", "The distance to the next band is the least at one k-point, among the states within 0.1 eV of the edge.", "Coordinates of k are in the reciprocal axes of the conventional cell.", "The remaining notes are on the crystal's structure and ground state.", "A real form can lie above another if it is made at high pressure or temperature. DFT can also misrank two forms, as r²SCAN puts rutile above anatase, and hcp Co above bcc.", "In a wide-gap oxide of Ti, V, Nb, Ta, Mo or W, the gap in r²SCAN is typically 0 to 15% below the measured edge of absorption, by our tests."], "caution": "Some of these results are doubtful; see the notes after them.", "values": {"electron_mass_mₑ": 7.6, "electron_masses_by_direction_mₑ": {"at 2° from c": 3.8, "along b": 11, "at 2° from the normal to the bc plane": 25}, "electron_density_of_states_mass_mₑ": 9.3, "effective_density_of_conduction_states_at_300_K_per_cm3": 7.1e+20, "conduction_bottom_at": "zone-boundary point k = (0.5, 0, 0)", "distance_to_the_next_conduction_band_eV": 0.0, "hole_mass_mₑ": 5.0, "hole_masses_by_direction_mₑ": {"along b": 2.6, "at 28° from a": 8.7, "at 5° from [101]": 10}, "hole_density_of_states_mass_mₑ": 7.9, "effective_density_of_valence_states_at_300_K_per_cm3": 5.6e+20, "valence_top_at": "near k = (0.07, 0, 0.33)", "distance_to_the_next_valence_band_eV": 0.0}, "structure": {"cell": {"a": 6.2, "b": 8.199, "c": 9.443, "beta": 90.13}, "sites": [["Li", "4e", 0.0185, 0.1861, 0.4812], ["Li", "4e", 0.274, 0.1146, 0.731], ["Nb", "4e", 0.2376, 0.0011, 0.2429], ["Nb", "4e", 0.4978, 0.6979, 0.4984], ["O", "4e", 0.0097, 0.0308, 0.6604], ["O", "4e", 0.1984, 0.1592, 0.0977], ["O", "4e", 0.2315, 0.687, 0.6046], ["O", "4e", 0.3184, 0.1932, 0.3656], ["O", "4e", 0.434, 0.6313, 0.8749], ["O", "4e", 0.4372, 0.514, 0.3697]], "relaxed_in": "r²SCAN", "starting_structure": "a calculated one from the Alexandria database"}, "ground_state": {"method": "r²SCAN", "program": "dft", "energy_above_hull_meV_per_atom": 29, "magnetic_order": "none"}, "notes_on_the_results": {"notes": ["The remaining notes are on the crystal's structure and ground state.", "The crystal lies 29 meV per atom above another structure of this formula, a measured one (COD 2101175) in space group R3c."], "on_the_method": {"known_error": "We have no test on bands as narrow as its electrons' and holes', whose masses depend strongly on the functional, and whose real carriers often hop as small polarons."}}, "run_times": {"this_property": ["r²SCAN single point with band energies, 6 runs (40 atoms, 24 k-points): from 7 s (bands at 2 k-points) to 74 s (bands at 320 k-points) on 16 vCPUs (AMD EPYC), summing to 3.6 min.", "BoltzTraP2, band interpolation and Boltzmann transport (40 atoms, 15 bands, 535 irreducible k-points): 9 s on 4 vCPUs (AMD EPYC).", "Together these used 58 vCPU-minutes."]}}